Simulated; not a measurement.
{"formula": "SrMg6Ni6", "space_group": "Immm", "property": "orbital make-up of the electronic states", "method": {"name": "r²SCAN, with Löwdin's projections of the states", "program": "our DFT code", "known_error": "In our tests on 61 crystals, our DFT code and VASP agreed within 0.05 eV on a centre and 1 point on a share nine times in ten, but another choice of orbitals often changes a share by 10 to 60% of itself, and typically moves a centre by 0.1 eV, or by 0.3 for an early metal's d and 0.7 for a metal's p."}, "notes": ["Our DFT code projects the states on free atoms' orbitals, made orthogonal by Löwdin's method, and our own script averages over energy, so counts and shares are approximate.", "A shell's centre is the mean energy of the middle 80% of its filled states, over all its element's atoms, and its marks are the means around their 10% and 90% points. Its count includes its share of the bonds, so a formally empty shell has one too.", "Energies are from the Fermi level, and states are counted down to −12 eV. A shell may have gaps between its marks, so its centre is a mean and needn't be a level. Weight in a distant band can pull a mark far out, and the centre too.", "Densities of states are of both spins, and are converged to about 5%, except beside narrow peaks and in dips. Those at the Fermi level are averaged over about 0.1 eV, so beside a steep edge they take in its tail.", "The empty d shell of Sr is projected on for the shares, and not for the counts.", "The d shell of Sr is wide enough to take in part of the neighbours' states, so its weight at the Fermi level can be too high."], "caution": "Some of these results are doubtful; see the notes after them.", "values": {"filled_shells": {"Ni 3d": {"electrons_per_atom": 9.1, "centre_eV": -1.49, "lower_mark_eV": -2.6, "upper_mark_eV": -0.6}}, "states_at_the_fermi_level_per_eV_per_atom": 0.59, "mean_states_per_eV_per_atom_in_ranges_from_the_fermi_level": {"−1.5 to 0 eV": 1.58, "−0.3 to 0 eV": 0.68, "0 to 0.3 eV": 0.49, "0 to 1.5 eV": 0.46}, "shares_at_the_fermi_level_percent": {"Ni 3d": 52, "Sr 4d": 8, "the rest": 40}, "states_at_the_fermi_level_per_eV_per_atom_of_its_element": {"Sr 4d": 0.64, "Ni 3d": 0.66}}, "structure": {"cell": {"a": 5.133, "b": 8.845, "c": 9.033}, "sites": [["Sr", "2a", 0, 0, 0], ["Mg", "4g", 0, 0.3357, 0], ["Mg", "4i", 0, 0, 0.3491], ["Mg", "4j", 0.5, 0, 0.1932], ["Ni", "4h", 0, 0.2619, 0.5], ["Ni", "8k", 0.25, 0.25, 0.25]], "relaxed_in": "r²SCAN", "starting_structure": "a calculated one from the Alexandria database"}, "ground_state": {"method": "r²SCAN", "program": "our DFT code", "energy_above_hull_meV_per_atom": 97, "magnetic_order": "none"}, "notes_on_the_results": {"notes": ["Within 1.5 eV of the Fermi level the density of states, per eV and atom and averaged over about 0.1 eV, is highest (2.71) at −0.65 eV. It stays above half of that from −0.93 to −0.53 eV. Within 1.5 eV of the Fermi level it is lowest (0.42) at +0.70 eV.", "The rest of the states lies in shells that aren't named, such as most elements' outer s, or in no orbital, as between the atoms. At the Fermi level it is so large that the named shells are a poor description. Most metals' empty p shells aren't projected on, so their neighbours' counts and shares take in part of that weight."]}, "run_times": {"this_property": ["Our DFT code, r²SCAN single point with density of states, 2 runs (13 atoms, 8×8×8 k-mesh, 15×15×15 k-mesh for the density of states): 65 to 82 s each on 16 vCPUs (Intel Xeon).", "Of these, the runs added for the analysis of the shells (methods run: r²SCAN) used 22 vCPU-minutes.", "Of these, the runs added for the analysis of the Fermi level (methods run: r²SCAN) used 17 vCPU-minutes.", "A calculation may also rest on runs that weren't added for it."]}}